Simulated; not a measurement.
{"formula": "Mn(OH)F", "space_group": "R3m", "property": "relaxed structure and formation energy", "method": {"name": "r²SCAN+U+rVV10 (U = 1.7 eV on Mn)", "program": "dft", "known_error": "On oxides and halides with a U in our tests, it missed measured formation enthalpies by 0.03 eV per atom and volumes by 2% on average. Its competing phases and elements may have used any of our builds. Put on one zero, their energies agreed within 0.13 meV per atom in nine of ten, but about one magnetic run in fifty ended in another state."}, "notes": ["A learned potential took the relaxation's first steps, and DFT finished it. No distortion of lower symmetry was looked for, except any that an order of spins or orbitals brings, so the crystal may be unstable against one.", "The hull is built from a list of measured and predicted phases of these elements, in the same method. Most of those were relaxed by a learned potential and then loosely by DFT, which in a few left the potential's cell as it was.", "The energies of the metals with a U, and of O₂, F₂ and Cl₂, each have a shift that is fitted to measured formation enthalpies.", "In our tests on fluorides of Cr and Co, the method favoured the metal's higher valence by about 0.2 eV per metal atom, which bears on the energy above the hull.", "The formation energy leaves out zero-point energy, which matters with so much hydrogen.", "The formation energy is relative to Mn's fitted energy, O₂'s fitted energy, H₂ molecules and F₂'s fitted energy.", "Its gap is called direct or indirect in the zone of the magnetic cell, which is 4 times as large as the crystal's primitive cell and folds its bands.", "In our tests on oxides of divalent Mn or Ni, the gap in r²SCAN with a U was mostly too narrow, by up to 1.8 eV.", "r²SCAN+U+rVV10 can choose the wrong magnetic order, or give one to a crystal that really has none."], "caution": "Some of these results are doubtful; see the notes after them.", "structure": {"cell": {"a": 3.293, "c": 14.315}, "sites": [["Mn", "3a", 0, 0, 0], ["O", "3a", 0, 0, 0.3977], ["H", "3a", 0, 0, 0.4659], ["F", "3a", 0, 0, 0.5851]], "relaxed_in": "r²SCAN+U+rVV10 (U = 1.7 eV on Mn)", "before_relaxation": {"source": "a calculated one from the Alexandria database", "space_group": "Cm", "cell": {"a": 5.798, "b": 3.358, "c": 5.257, "beta": 113.37}, "sites": [["Mn", "2a", 0, 0, 0], ["O", "2a", 0.4029, 0, 0.1926], ["H", "2a", 0.4711, 0, 0.3971], ["F", "2a", 0.5803, 0, 0.7565]]}}, "values": {"formation_energy_eV_per_atom": -2.026, "energy_above_hull_meV_per_atom": 25, "band_gap_eV": 2.81, "gap_is_direct": false, "least_direct_gap_eV": 2.82, "density_g_per_cm3": 3.37, "volume_Å3_per_atom": 11.2, "magnetic_order": "antiferromagnetic", "kind_of_order_is_decided_in_this_method": true, "net_moment_μB_per_formula_unit": 0.0, "dimensions_of_bonding": 2, "is_polar": true, "nearest_neighbours_Å": {"O–H": 0.98, "H–F": 1.71, "Mn–O": 2.11}, "neighbours": {"Mn": "3 O at 2.11 Å and 3 F at 2.23 Å [MnO₃F₃ octahedron, angles 81 to 102°]", "O": "1 H at 0.98 Å and 3 Mn at 2.11 Å", "H": "1 O at 0.98 Å, facing 1 F at 1.71 Å (O–H···F 180°)", "F": "1 H at 1.71 Å (bonded to another atom) and 3 Mn at 2.23 Å"}, "shortest_distances_of_other_pairs_Å": {"Mn–Mn": 3.29}, "lowest_mixture_of_other_formulas": [{"formula": "Mn3(OH)2F4", "space_group": "Pnnm", "share_of_atoms": 0.688, "formation_energy_eV_per_atom": -2.29, "structure_is_by_analogy": true}, {"formula": "Mn(OH)2", "space_group": "P-3m1", "share_of_atoms": 0.312, "formation_energy_eV_per_atom": -1.465, "structure_is_from": "the Materials Project"}], "energy_above_that_mixture_meV_per_atom": 6}, "notes_on_the_results": {"notes": ["The crystal's relaxation began in space group Cm with 4 atoms in the primitive cell, and ended within 0.03 Å of the higher symmetry of space group R3m.", "Through its 3 O and 3 F, Mn shares edges with 6 Mn.", "The strongest bonds, judged by their lengths, form layers, and the shortest contact between those is H–F at 1.71 Å. Between atoms other than H it is O–F at 2.68 Å.", "The crystal lies 25 meV per atom above another structure of this formula, one from our own calculations in space group Pmn2_1. That structure has a formation energy of −2.051 eV per atom and 10.0 Å³ per atom, and is listed with 8 atoms in its primitive cell. On its own mesh of k-points, that structure's gap is 2.9 eV in r²SCAN+U+rVV10 (a full calculation may find another magnetic order, and a gap that differs by about 1 eV).", "In its magnetic order, a distortion shifts atoms by up to 0.01 Å, which is averaged out in the structure that is given.", "Occupations of the d shells' natural orbitals, out of 1 for each spin, with U = 1.7 eV on Mn: Mn, majority 1.00 × 3, 0.99 × 2 and minority 0.08 × 2, 0.03, 0.02 × 2."]}, "run_times": {"relaxation_and_ground_state": ["The learned potential PET-OMat, first guess at the structure, which DFT may not use (4 atoms): 9 s on 4 vCPUs (AMD EPYC).", "r²SCAN+U+rVV10 single point, 9 runs (spin-polarised): from 8 s (8 atoms, 60 k-points, light settings) to 12 s (4 atoms, 144 k-points, light settings) on 4 vCPUs (Intel Xeon), summing to 87 s.", "r²SCAN+U+rVV10 single point, 5 runs (16 atoms, spin-polarised, light settings): from 7 s to 17 s (both of those: 48 k-points) on 16 vCPUs (Intel Xeon), summing to 49 s.", "r²SCAN+U+rVV10 relaxation (4 atoms, 196 k-points, spin-polarised, 8 steps): 34 s on 4 vCPUs (Intel Xeon).", "r²SCAN+U+rVV10 relaxation, 6 runs (spin-polarised): from 9 s (4 atoms, 847 k-points, 2 steps) to 41 s (16 atoms, 60 k-points, 7 steps) on 16 vCPUs (Intel Xeon), summing to 2.1 min.", "r²SCAN+U+rVV10 single point with band energies, 2 runs (16 atoms, 216 k-points, spin-polarised): 27 s (bands at 22 k-points) and 1.8 min (bands at 179 k-points) on 16 vCPUs (Intel Xeon).", "Together these used 91 vCPU-minutes."]}}